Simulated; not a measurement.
{"formula": "As2O5", "space_group": "P4_12_12", "property": "self-trapping of a carrier as a small polaron", "of": {"carrier": "electron"}, "method": {"name": "r²SCAN supercell at one k-point, searched from several distortions in PBEsol, with the carrier's self-interaction avoided by taking its energy from an orbital of the distorted, neutral cell and its forces from a run with a twentieth of it, and corrected for the cell's size", "program": "VASP 6.6.1, with our DFT code for the permittivities, and pydefect 0.10.1 for the correction", "known_error": "In 34 cases in oxides and halides, of which only three were free holes, it agreed with measurement on whether a carrier traps itself."}, "notes": ["A starting distortion around a single atom was calculated for As, and for no other element.", "Only a few of the crystal's bonds and sites were distorted, so a trap elsewhere isn't ruled out.", "The remaining notes are on the crystal's structure and ground state.", "A measured crystal that otherwise matches it is reported with a distortion to a lower symmetry, which the calculated one lacks.", "The gap in r²SCAN is typically 20 to 30% too narrow, by our tests."], "structure": {"cell": {"a": 8.609, "c": 4.634}, "sites": [["As", "4a", 0.0978, 0.0978, 0], ["As", "4a", 0.7159, 0.7159, 0], ["O", "4a", 0.4444, 0.4444, 0], ["O", "8b", 0.0244, 0.7552, 0.6742], ["O", "8b", 0.1554, 0.264, 0.7692]], "relaxed_in": "r²SCAN", "starting_structure": "a measured one from the Crystallography Open Database"}, "values": {"trapping_energy_eV": 0.0}, "ground_state": {"method": "r²SCAN", "program": "our DFT code", "energy_above_hull_meV_per_atom": 0, "magnetic_order": "none"}, "notes_on_the_results": {"notes": ["The supercell has 84 atoms, and its images lie 9.8 Å apart. In that cell, at one mean-value k-point, away from Γ, VASP relaxed three starting distortions with PBEsol, and then with r²SCAN the two lowest that stayed localised and the likeliest that didn't. In r²SCAN, at that k-point, the undistorted cell's lowest empty orbital is 57% on O and 43% on As, counting only what lies within spheres about the atoms, which would miss much of it if it is s-like.", "No self-trapped electron was found. Held on a single As (one with 6 O neighbours), it costs 0.44 eV more than a free electron at the conduction-band bottom, and is on the verge of spreading out. So the trapping energy is given as 0. A large polaron, wider than the cell, isn't ruled out."]}, "run_times": {"this_property": ["Our DFT code, r²SCAN single point (28 atoms, 24 k-points): 13 s on 4 vCPUs (AMD EPYC).", "Our DFT code, r²SCAN DFPT Γ-point phonons, permittivity and Born charges with their ground state (28 atoms, 54 k-points, further k-points of its own for the field's response): 1.9 min on 16 vCPUs (AMD EPYC).", "pydefect, finite-size charge corrections, 5 runs: 2 to 5 s each on 4 vCPUs (AMD EPYC), summing to 19 s."]}}